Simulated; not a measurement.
{"series": "ZnO with 2 X on cation sites and 2 cation vacancies, in a cell of 48 formula units, stress-free", "what_changes": "the element X", "about": "These values are gathered from the members' own records, and the series may have further members that aren't given here. A pair of members is compared in the methods that have both. The methods disagree on it if two put it in opposite orders, each by more than any stated margin, and it's otherwise too close to tell if one is within that margin. Signs are counted likewise. A percentage is null where the mean size is within the margin. Agreement between methods doesn't show that they're right.", "quantities": [{"quantity": "the rock salt phase's energy over the wurtzite phase's, in meV per formula unit", "methods_and_checks": ["DFT, from structures that the learned potential PET-MAD proposed. Each semilocal functional has its own relaxations, and any other method is a single point on those of r²SCAN+rVV10. Rock salt's cations are always quasi-random. The nearest checks against measurements follow, for r²SCAN+rVV10. The dopant's share past which rock salt is lower than wurtzite, against where it first appears in films: 33% off on 4 values (mark 25%). This missed our marks. It's 49% against 35 to 40% in AlScN, 37% against 58% in ZnMgO, and 19% against 30% in AlCrN."], "members": [{"member": "Si", "r²SCAN+rVV10": 113.9, "r²SCAN": 165.3, "PBEsol": 170.6, "LDA": 156.6, "HSE06": 216.2}, {"member": "Ge", "r²SCAN+rVV10": 89.0, "r²SCAN": 141.1, "PBEsol": 153.8, "LDA": 139.9, "HSE06": 196.0}, {"member": "Sn", "r²SCAN+rVV10": 70.7, "r²SCAN": 121.5, "PBEsol": 140.9, "LDA": 129.1, "HSE06": 174.4}, {"member": "Ti", "r²SCAN+rVV10": 90.8, "r²SCAN": 144.5, "PBEsol": 162.5, "LDA": 146.3, "HSE06": 201.7}, {"member": "Zr", "r²SCAN+rVV10": 74.2, "r²SCAN": 125.6, "PBEsol": 142.5, "LDA": 128.8, "HSE06": 177.0}, {"member": "Hf", "r²SCAN+rVV10": 70.0, "r²SCAN": 121.6, "PBEsol": 139.3, "LDA": 126.2, "HSE06": 172.8}, {"member": "Ce", "r²SCAN+rVV10": 120.3, "r²SCAN": 168.8, "PBEsol": 179.7, "LDA": 172.4, "HSE06": 217.8}], "agreement": {"margin": 2.0, "all methods": {"on_each_member's_sign": {"agree": 7, "disagree": 0}, "on_each_pair's_order": {"agree": 17, "disagree": 0, "too_close_to_tell": 4}}, "r²SCAN against r²SCAN+rVV10": {"on_each_member's_sign": {"agree": 7, "disagree": 0}, "on_each_pair's_order": {"agree": 19, "disagree": 0, "too_close_to_tell": 2}, "mean_difference": 51.4, "mean_absolute_difference_as_percent_of_the_mean_size": 57.2, "mean_absolute_difference_in_changes_between_members_as_percent_of_their_mean_size": 7.2}, "PBEsol against r²SCAN+rVV10": {"on_each_member's_sign": {"agree": 7, "disagree": 0}, "on_each_pair's_order": {"agree": 18, "disagree": 0, "too_close_to_tell": 3}, "mean_difference": 65.8, "mean_absolute_difference_as_percent_of_the_mean_size": 73.2, "mean_absolute_difference_in_changes_between_members_as_percent_of_their_mean_size": 28.0}, "LDA against r²SCAN+rVV10": {"on_each_member's_sign": {"agree": 7, "disagree": 0}, "on_each_pair's_order": {"agree": 18, "disagree": 0, "too_close_to_tell": 3}, "mean_difference": 52.9, "mean_absolute_difference_as_percent_of_the_mean_size": 58.9, "mean_absolute_difference_in_changes_between_members_as_percent_of_their_mean_size": 24.1}, "HSE06 against r²SCAN+rVV10": {"on_each_member's_sign": {"agree": 7, "disagree": 0}, "on_each_pair's_order": {"agree": 18, "disagree": 0, "too_close_to_tell": 3}, "mean_difference": 104.0, "mean_absolute_difference_as_percent_of_the_mean_size": 115.6, "mean_absolute_difference_in_changes_between_members_as_percent_of_their_mean_size": 19.9}}}, {"quantity": "the wurtzite phase's gap, in eV", "methods_and_checks": ["DFT, from structures that the learned potential PET-MAD proposed. Each semilocal functional has its own relaxations, and any other method is a single point on those of r²SCAN+rVV10. The gap counts a defect's level. The nearest checks against measurements follow. The HSE06 gap, against AlScN, AlBN, AlYN and ZnMgO films: 12% off on 13 values (mark 10%); the changes are 39% off; 7 of 8 go the right way. This missed our marks."], "members": [{"member": "Si", "r²SCAN+rVV10": 1.16, "r²SCAN": 1.19, "PBEsol": 0.67, "LDA": 0.76, "HSE06": 2.45}, {"member": "Ge", "r²SCAN+rVV10": 1.06, "r²SCAN": 1.08, "PBEsol": 0.56, "LDA": 0.65, "HSE06": 2.34}, {"member": "Sn", "r²SCAN+rVV10": 0.95, "r²SCAN": 0.98, "PBEsol": 0.46, "LDA": 0.53, "HSE06": 2.21}, {"member": "Ti", "r²SCAN+rVV10": 1.24, "r²SCAN": 1.26, "PBEsol": 0.75, "LDA": 0.84, "HSE06": 2.53}, {"member": "Zr", "r²SCAN+rVV10": 1.04, "r²SCAN": 1.07, "PBEsol": 0.57, "LDA": 0.65, "HSE06": 2.29}, {"member": "Hf", "r²SCAN+rVV10": 1.01, "r²SCAN": 1.04, "PBEsol": 0.53, "LDA": 0.61, "HSE06": 2.26}, {"member": "Ce", "r²SCAN+rVV10": 1.36, "r²SCAN": 1.34, "PBEsol": 0.94, "LDA": 1.04, "HSE06": 2.72}], "agreement": {"margin": 0.03, "all methods": {"on_each_member's_sign": {"agree": 7, "disagree": 0}, "on_each_pair's_order": {"agree": 18, "disagree": 0, "too_close_to_tell": 3}}, "r²SCAN against r²SCAN+rVV10": {"on_each_member's_sign": {"agree": 7, "disagree": 0}, "on_each_pair's_order": {"agree": 19, "disagree": 0, "too_close_to_tell": 2}, "mean_difference": 0.02, "mean_absolute_difference_as_percent_of_the_mean_size": 2.3, "mean_absolute_difference_in_changes_between_members_as_percent_of_their_mean_size": 9.9}, "PBEsol against r²SCAN+rVV10": {"on_each_member's_sign": {"agree": 7, "disagree": 0}, "on_each_pair's_order": {"agree": 18, "disagree": 0, "too_close_to_tell": 3}, "mean_difference": -0.477, "mean_absolute_difference_as_percent_of_the_mean_size": 42.7, "mean_absolute_difference_in_changes_between_members_as_percent_of_their_mean_size": 16.0}, "LDA against r²SCAN+rVV10": {"on_each_member's_sign": {"agree": 7, "disagree": 0}, "on_each_pair's_order": {"agree": 19, "disagree": 0, "too_close_to_tell": 2}, "mean_difference": -0.391, "mean_absolute_difference_as_percent_of_the_mean_size": 35.0, "mean_absolute_difference_in_changes_between_members_as_percent_of_their_mean_size": 18.8}, "HSE06 against r²SCAN+rVV10": {"on_each_member's_sign": {"agree": 7, "disagree": 0}, "on_each_pair's_order": {"agree": 19, "disagree": 0, "too_close_to_tell": 2}, "mean_difference": 1.28, "mean_absolute_difference_as_percent_of_the_mean_size": 114.8, "mean_absolute_difference_in_changes_between_members_as_percent_of_their_mean_size": 24.3}}}, {"quantity": "the barrier to uniform reversal by the layered hexagonal structure, in meV per formula unit", "methods_and_checks": ["DFT, from structures that the learned potential PET-MAD proposed. Each semilocal functional has its own relaxations, and any other method is a single point on those of r²SCAN+rVV10. A barrier is its top over the starting state, so it leaves out the larger climb from any lower structure on the way. Barriers have no measured values. The nearest checks against measurements follow, for r²SCAN+rVV10. The steepest slope of a uniform reversal's energy against its polarisation, in stress-free cells, against alloy films' coercive fields: 4.0 times as large on 9 values (mark 50%). This missed our marks. In clamped AlScN it's 6 times. Films switch by nuclei and moving walls. That slope's relative changes, against those of coercive fields: the changes are 39% off; 12 of 14 go the right way. This met our marks."], "members": [{"member": "Si", "r²SCAN+rVV10": 96.8, "r²SCAN": 108.2, "PBEsol": 105.5, "LDA": 104.1, "HSE06": 119.3}, {"member": "Ge", "r²SCAN+rVV10": 79.1, "r²SCAN": 90.6, "PBEsol": 91.0, "LDA": 89.9, "HSE06": 102.5}, {"member": "Sn", "r²SCAN+rVV10": 58.0, "r²SCAN": 67.0, "PBEsol": 71.8, "LDA": 72.4, "HSE06": 74.8}, {"member": "Ti", "r²SCAN+rVV10": 68.1, "r²SCAN": 79.4, "PBEsol": 83.2, "LDA": 81.5, "HSE06": 91.2}, {"member": "Zr", "r²SCAN+rVV10": 74.5, "r²SCAN": 83.6, "PBEsol": 86.6, "LDA": 88.0, "HSE06": 90.2}, {"member": "Hf", "r²SCAN+rVV10": 71.1, "r²SCAN": 80.5, "PBEsol": 84.1, "LDA": 85.1, "HSE06": 87.3}, {"member": "Ce", "note": "Its own record lists a doubt. On the route by the layered hexagonal structure, in r²SCAN+rVV10, r²SCAN, PBEsol and LDA, an atom ends on another site than its own, as when it fills a vacancy. That hop is part of the route's energies and of the charge that it moves.", "r²SCAN+rVV10": 116.4, "r²SCAN": 125.5, "PBEsol": 126.9, "LDA": 130.4, "HSE06": 135.6}], "agreement": {"margin": 2.0, "all methods": {"on_each_member's_sign": {"agree": 7, "disagree": 0}, "on_each_pair's_order": {"agree": 18, "disagree": 1, "too_close_to_tell": 2}}, "r²SCAN against r²SCAN+rVV10": {"on_each_member's_sign": {"agree": 7, "disagree": 0}, "on_each_pair's_order": {"agree": 20, "disagree": 0, "too_close_to_tell": 1}, "mean_difference": 10.1, "mean_absolute_difference_as_percent_of_the_mean_size": 12.6, "mean_absolute_difference_in_changes_between_members_as_percent_of_their_mean_size": 5.9}, "PBEsol against r²SCAN+rVV10": {"on_each_member's_sign": {"agree": 7, "disagree": 0}, "on_each_pair's_order": {"agree": 20, "disagree": 0, "too_close_to_tell": 1}, "mean_difference": 12.2, "mean_absolute_difference_as_percent_of_the_mean_size": 15.1, "mean_absolute_difference_in_changes_between_members_as_percent_of_their_mean_size": 11.2}, "LDA against r²SCAN+rVV10": {"on_each_member's_sign": {"agree": 7, "disagree": 0}, "on_each_pair's_order": {"agree": 20, "disagree": 0, "too_close_to_tell": 1}, "mean_difference": 12.5, "mean_absolute_difference_as_percent_of_the_mean_size": 15.5, "mean_absolute_difference_in_changes_between_members_as_percent_of_their_mean_size": 11.8}, "HSE06 against r²SCAN+rVV10": {"on_each_member's_sign": {"agree": 7, "disagree": 0}, "on_each_pair's_order": {"agree": 19, "disagree": 1, "too_close_to_tell": 1}, "mean_difference": 19.6, "mean_absolute_difference_as_percent_of_the_mean_size": 24.3, "mean_absolute_difference_in_changes_between_members_as_percent_of_their_mean_size": 17.7}}}, {"quantity": "the barrier on the lowest free path found, in meV per formula unit", "methods_and_checks": ["DFT, from structures that the learned potential PET-MAD proposed. Each semilocal functional has its own relaxations, and any other method is a single point on those of r²SCAN+rVV10. A barrier is its top over the starting state, so it leaves out the larger climb from any lower structure on the way. On a free path the rows of atoms needn't reverse in step, so its barrier depends on the cell's size. The main method is r²SCAN+rVV10. The other methods have only the saddle that is highest in the main one. Barriers have no measured values. The nearest checks against measurements follow, for r²SCAN+rVV10. The steepest slope of a uniform reversal's energy against its polarisation, in stress-free cells, against alloy films' coercive fields: 4.0 times as large on 9 values (mark 50%). This missed our marks. In clamped AlScN it's 6 times. Films switch by nuclei and moving walls. That slope's relative changes, against those of coercive fields: the changes are 39% off; 12 of 14 go the right way. This met our marks."], "members": [{"member": "Si", "r²SCAN+rVV10": 41.1, "r²SCAN": 36.2, "PBEsol": 35.3, "LDA": 41.1, "HSE06": 29.5}, {"member": "Ge", "r²SCAN+rVV10": 42.1, "r²SCAN": 37.1, "PBEsol": 36.3, "LDA": 42.1, "HSE06": 30.2}, {"member": "Sn", "note": "Its own record lists a doubt. In PBEsol and LDA no saddle was found near the free path's top, so it has no value there.", "r²SCAN+rVV10": 52.5, "r²SCAN": 46.9, "HSE06": 39.8}, {"member": "Ti", "r²SCAN+rVV10": 45.4, "r²SCAN": 40.5, "PBEsol": 39.4, "LDA": 45.5, "HSE06": 34.2}, {"member": "Zr", "r²SCAN+rVV10": 68.4, "r²SCAN": 61.4, "PBEsol": 58.4, "LDA": 67.8, "HSE06": 53.2}, {"member": "Hf", "note": "Its own record lists a doubt. In r²SCAN, PBEsol and LDA no saddle was found near the free path's top, so it has no value there.", "r²SCAN+rVV10": 65.6, "HSE06": 80.7}, {"member": "Ce", "note": "The free path began as the route by the layered hexagonal structure. Its own record lists a doubt. On the route by the layered hexagonal structure, in r²SCAN+rVV10, r²SCAN, PBEsol and LDA, an atom ends on another site than its own, as when it fills a vacancy. That hop is part of the route's energies and of the charge that it moves.", "r²SCAN+rVV10": 61.1, "r²SCAN": 55.3, "PBEsol": 53.1, "LDA": 60.4, "HSE06": 48.4}], "agreement": {"margin": 2.0, "all methods": {"on_each_member's_sign": {"agree": 7, "disagree": 0}, "on_each_pair's_order": {"agree": 19, "disagree": 1, "too_close_to_tell": 1}}, "HSE06 against r²SCAN+rVV10": {"on_each_member's_sign": {"agree": 7, "disagree": 0}, "on_each_pair's_order": {"agree": 19, "disagree": 1, "too_close_to_tell": 1}, "mean_difference": -8.6, "mean_absolute_difference_as_percent_of_the_mean_size": 24.0, "mean_absolute_difference_in_changes_between_members_as_percent_of_their_mean_size": 65.7}, "r²SCAN against r²SCAN+rVV10": {"on_each_member's_sign": {"agree": 6, "disagree": 0}, "on_each_pair's_order": {"agree": 14, "disagree": 0, "too_close_to_tell": 1}, "mean_difference": -5.53, "mean_absolute_difference_as_percent_of_the_mean_size": 10.7, "mean_absolute_difference_in_changes_between_members_as_percent_of_their_mean_size": 6.9}, "PBEsol against r²SCAN+rVV10": {"on_each_member's_sign": {"agree": 5, "disagree": 0}, "on_each_pair's_order": {"agree": 9, "disagree": 0, "too_close_to_tell": 1}, "mean_difference": -7.12, "mean_absolute_difference_as_percent_of_the_mean_size": 13.8, "mean_absolute_difference_in_changes_between_members_as_percent_of_their_mean_size": 14.4}, "LDA against r²SCAN+rVV10": {"on_each_member's_sign": {"agree": 5, "disagree": 0}, "on_each_pair's_order": {"agree": 9, "disagree": 0, "too_close_to_tell": 1}, "mean_difference": -0.24, "mean_absolute_difference_as_percent_of_the_mean_size": 0.5, "mean_absolute_difference_in_changes_between_members_as_percent_of_their_mean_size": 3.0}}}, {"quantity": "the polarisation that reverses by the layered hexagonal structure, in μC/cm²", "methods_and_checks": ["DFT, from structures that the learned potential PET-MAD proposed. Each semilocal functional has its own relaxations, and any other method is a single point on those of r²SCAN+rVV10. The nearest checks against measurements follow, for r²SCAN+rVV10. The polarisation, against the remanent one of AlScN, AlBN, AlYN, AlGdN, GaScN and ZnMgO films: 7% off on 15 values (mark 10%); the changes are 37% off; 6 of 6 go the right way. This met our marks."], "members": [{"member": "Si", "r²SCAN+rVV10": 85.9, "r²SCAN": 85.2, "PBEsol": 85.8, "LDA": 88.4}, {"member": "Ge", "r²SCAN+rVV10": 84.7, "r²SCAN": 84.2, "PBEsol": 84.8, "LDA": 87.3}, {"member": "Sn", "r²SCAN+rVV10": 73.6, "r²SCAN": 73.7, "PBEsol": 75.0, "LDA": 77.0}, {"member": "Ti", "r²SCAN+rVV10": 84.0, "r²SCAN": 83.5, "PBEsol": 84.4, "LDA": 86.9}, {"member": "Zr", "r²SCAN+rVV10": 76.9, "r²SCAN": 76.7, "PBEsol": 77.7, "LDA": 80.1}, {"member": "Hf", "r²SCAN+rVV10": 76.8, "r²SCAN": 76.6, "PBEsol": 77.6, "LDA": 79.9}, {"member": "Ce", "note": "Its own record lists a doubt. On the route by the layered hexagonal structure, in r²SCAN+rVV10, r²SCAN, PBEsol and LDA, an atom ends on another site than its own, as when it fills a vacancy. That hop is part of the route's energies and of the charge that it moves.", "r²SCAN+rVV10": 88.6, "r²SCAN": 87.8, "PBEsol": 88.8, "LDA": 91.4}], "agreement": {"margin": 0.3, "all methods": {"on_each_member's_sign": {"agree": 7, "disagree": 0}, "on_each_pair's_order": {"agree": 20, "disagree": 0, "too_close_to_tell": 1}}, "r²SCAN against r²SCAN+rVV10": {"on_each_member's_sign": {"agree": 7, "disagree": 0}, "on_each_pair's_order": {"agree": 20, "disagree": 0, "too_close_to_tell": 1}, "mean_difference": -0.4, "mean_absolute_difference_as_percent_of_the_mean_size": 0.5, "mean_absolute_difference_in_changes_between_members_as_percent_of_their_mean_size": 5.6}, "PBEsol against r²SCAN+rVV10": {"on_each_member's_sign": {"agree": 7, "disagree": 0}, "on_each_pair's_order": {"agree": 20, "disagree": 0, "too_close_to_tell": 1}, "mean_difference": 0.514, "mean_absolute_difference_as_percent_of_the_mean_size": 0.7, "mean_absolute_difference_in_changes_between_members_as_percent_of_their_mean_size": 9.2}, "LDA against r²SCAN+rVV10": {"on_each_member's_sign": {"agree": 7, "disagree": 0}, "on_each_pair's_order": {"agree": 20, "disagree": 0, "too_close_to_tell": 1}, "mean_difference": 2.93, "mean_absolute_difference_as_percent_of_the_mean_size": 3.6, "mean_absolute_difference_in_changes_between_members_as_percent_of_their_mean_size": 5.9}}}]}